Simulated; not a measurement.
{"formula": "PdTe5", "space_group": "P2/m", "property": "relaxed structure and formation energy", "method": {"name": "r²SCAN+rVV10", "program": "dft", "known_error": "On compounds with a large volume per atom in our tests, it missed measured formation enthalpies by 0.06 eV per atom and volumes by 1.7% on average. Its competing phases and elements may have used any of our builds. Put on one zero, their energies agreed within 0.13 meV per atom in nine of ten, but about one magnetic run in fifty ended in another state."}, "notes": ["A learned potential took the relaxation's first steps, and DFT finished it. No distortion of lower symmetry was looked for, except any that an order of spins or orbitals brings, so the crystal may be unstable against one.", "The values with spin–orbit coupling rest on a further run, with no atom moved. All the others leave it out.", "The hull is built from a list of measured and predicted phases of these elements, in the same method. Most of those were relaxed by a learned potential and then loosely by DFT, which in a few left the potential's cell as it was.", "In our tests the cohesive energies of 22 transition metals missed by 0.4 eV per atom on average, and a compound carries its elements' errors in proportion.", "The states at the Fermi level are averaged over about 0.1 eV.", "A label such as Te1 counts that element's sites, in the structure's order.", "The formation energy is relative to fcc Pd (ferromagnetic in r²SCAN+rVV10, unlike the real metal; the moments lower that metal by about 10 meV per Pd atom) and trigonal Te.", "Our list of phases has no other structure of this formula, so none was compared."], "values": {"formation_energy_eV_per_atom": -0.145, "energy_above_hull_meV_per_atom": 29, "cohesive_energy_eV_per_atom": 2.97, "band_gap_eV": 0.0, "states_at_fermi_level_per_eV_per_atom": 0.38, "unenhanced_sommerfeld_coefficient_mJ_per_K2_per_mol_of_atoms": 0.89, "density_g_per_cm3": 7.19, "volume_Å3_per_atom": 28.65, "magnetic_order": "none", "formation_energy_with_spin_orbit_eV_per_atom": -0.142, "band_gap_with_spin_orbit_eV": 0.0, "states_at_fermi_level_with_spin_orbit_per_eV_per_atom": 0.38, "dimensions_of_bonding": 3, "is_polar": false, "nearest_neighbours_Å": {"Pd–Te": 2.7, "Te–Te": 2.84}, "neighbours": {"Pd": "6 Te (2 at 2.70 and 4 at 2.77 Å) [PdTe₆ octahedron, angles 83 to 97°]", "Te1": "6 Te (4 at 3.05 and 2 at 3.40 Å)", "Te2": "1 Pd at 2.70 Å and 4 Te (2 at 3.05 and 2 at 3.31 Å)", "Te3": "2 Pd at 2.77 Å and 4 Te (1 at 2.84, 2 at 3.31 and 1 at 3.40 Å)"}, "lowest_mixture_of_other_formulas": [{"formula": "PdTe2", "space_group": "P-3m1", "share_of_atoms": 0.5, "formation_energy_eV_per_atom": -0.349, "structure_is_from": "the Materials Project"}, {"formula": "Te", "share_of_atoms": 0.5}], "energy_above_that_mixture_meV_per_atom": 29}, "structure": {"cell": {"a": 5.151, "b": 4.136, "c": 8.07, "beta": 90.84}, "sites": [["Pd", "1a", 0, 0, 0], ["Te", "1f", 0, 0.5, 0.5], ["Te", "2m", 0.275, 0, 0.2877], ["Te", "2n", 0.2983, 0.5, 0.8784]], "relaxed_in": "r²SCAN+rVV10", "before_relaxation": {"source": "a calculated one from the Alexandria database", "space_group": "P2/m", "cell": {"a": 5.242, "b": 4.16, "c": 8.139, "beta": 90.25}, "sites": [["Pd", "1a", 0, 0, 0], ["Te", "1f", 0, 0.5, 0.5], ["Te", "2m", 0.2719, 0, 0.2847], ["Te", "2n", 0.3003, 0.5, 0.8781]]}}, "notes_on_the_results": {"notes": ["Through its 6 Te, Pd shares edges with 2 Pd.", "The relaxed crystal is itself among the listed phases, one from Alexandria.", "No lower state came from starting with parallel or opposed spins."]}, "run_times": {"relaxation_and_ground_state": ["The learned potential PET-MAD, first guess at the structure, which DFT may not use (6 atoms): 13 s on 4 vCPUs (AMD EPYC).", "r²SCAN+rVV10 single point, 8 runs (6 atoms): from 8 s (180 k-points, light settings) to 21 s (180 k-points, spin-polarised, light settings) on 4 vCPUs (Intel Xeon), summing to 1.8 min.", "r²SCAN+rVV10 single point, 5 runs: from 7 s (12 atoms, 98 k-points, spin-polarised, light settings) to 11 s (12 atoms, 120 k-points, spin-polarised, light settings) on 16 vCPUs (AMD EPYC), summing to 45 s.", "r²SCAN+rVV10 relaxation, 2 runs (6 atoms): 11 s (224 k-points, 7 steps) and 16 s (480 k-points, 5 steps) on 16 vCPUs (AMD EPYC).", "r²SCAN+rVV10 single point with band energies (6 atoms, 256 k-points, bands at 366 k-points): 11 s on 16 vCPUs (AMD EPYC).", "r²SCAN+rVV10 single point with density of states (6 atoms, 108 k-points, 864-point k-mesh for the density of states): 9 s on 16 vCPUs (AMD EPYC).", "r²SCAN+rVV10+SOC single point with density of states (6 atoms, 108 k-points, 864-point k-mesh for the density of states): 15 s on 16 vCPUs (AMD EPYC).", "Together these used 36 vCPU-minutes."]}}